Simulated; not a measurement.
{"formula": "YAu4In", "space_group": "Cmmm", "property": "Mössbauer parameters", "of": {"nucleus": "197Au"}, "method": {"name": "r²SCAN", "program": "dft", "known_error": "Those of linear gold(I) were 11 to 38% too small, and those of square-planar gold(III) up to 1.9 mm/s off, most of all where the measured one is near zero."}, "notes": ["Spin–orbit coupling is left out, which can move the gradients at and beside Au and In. In our tests it moved some heavy elements' by next to nothing, and Bi's in Bi₂Se₃ by over half.", "Where the asymmetry is near 1, the signs and Vzz's axis say little.", "The line was fitted to shifts from −1.47 to +2.45 mm/s, so one outside that range may be further off."], "values": {"sites": {"Au1": {"isomer_shift_mm_per_s": null, "quadrupole_splitting_mm_per_s": 1.23, "Vzz_1e21_V_per_m2": 10.2, "asymmetry": 0.92, "Vzz_axis": "along a"}, "Au2": {"isomer_shift_mm_per_s": null, "quadrupole_splitting_mm_per_s": 0.62, "Vzz_1e21_V_per_m2": 5.7, "asymmetry": 0.41, "Vzz_axis": "along c"}}}, "structure": {"cell": {"a": 5.116, "b": 9.091, "c": 5.098}, "sites": [["Y", "2a", 0, 0, 0], ["Au", "4i", 0, 0.3333, 0], ["Au", "4j", 0, 0.1709, 0.5], ["In", "2c", 0.5, 0, 0.5]], "relaxed_in": "r²SCAN", "starting_structure": "a calculated one from the Alexandria database"}, "ground_state": {"method": "r²SCAN", "program": "dft", "energy_above_hull_meV_per_atom": 33, "magnetic_order": "none"}, "notes_on_the_results": {"notes": ["The parameters are for atoms at rest. Velocities are for the γ ray of 77.3 keV. The splitting has the sign of eQVzz, for the ground level's tabulated quadrupole moment Q of +547 mb (Stone, IAEA, INDC(NDS)-0833, 2021). A site's number counts its element's sites in the structure's order.", "At Au1 the isomer shift comes out as +3.48 mm/s.", "At Au2 the isomer shift comes out as +2.46 mm/s.", "By Löwdin's projections in the DFT code, Au1's d orbitals hold 9.66 electrons, and dxy + dx²−y² − (dxz + dyz)/2 − dz² is −0.01, with z along the axis of Vzz; Au2's d orbitals hold 9.68 electrons, and dxy + dx²−y² − (dxz + dyz)/2 − dz² is +0.01, with z along the axis of Vzz. These counts move charge from anions to cations, so they compare only between sites with like neighbours, and to about 0.03 electron. A positive imbalance makes Vzz more positive, but uneven p orbitals, which aren't counted, often outweigh it.", "The isomer shift is against a source in Pt, from the density at the nucleus by a straight line that is fitted to the measured shifts of 12 sites. It misses those by nearly a fifth of their range, so the shift isn't given as a value."]}, "run_times": {"this_property": ["r²SCAN single point with electric field gradients (6 atoms, 3,584 k-points): 66 s on 4 vCPUs (Intel Xeon).", "r²SCAN single point with electric field gradients on a coarser k-mesh as a check (6 atoms, 1,600 k-points): 30 s on 4 vCPUs (Intel Xeon).", "r²SCAN single point (6 atoms, 720 k-points): 27 s on 4 vCPUs (AMD EPYC).", "Together these used 8.2 vCPU-minutes."]}}